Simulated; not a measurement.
{"formula": "LiZnN", "space_group": "F-43m", "property": "the gap, split-off energies, and Rashba and valley splittings of an insulator", "method": {"name": "a study of the band edges with spin–orbit coupling, starting from the crystal as relaxed in r²SCAN", "program": "dft", "settings": {"functional": "r2SCAN"}, "run_in": "r²SCAN with spin–orbit coupling", "as_run": ["The DFT code calculated the crystal again in r²SCAN with spin–orbit coupling, self-consistently and with no atom moved."], "in_general": "The DFT code finds the band edges self-consistently with spin–orbit coupling, on the ground state's structure. A Rashba or other linear coefficient is half the slope at which the spins' branches part, from where time reversal joins them. In r²SCAN, split-off energies lie typically 5% under the measurements in Carrier and Wei (arXiv:cond-mat/0403409). One giant Rashba splitting matches Sakano's photoemission (arXiv:1205.3005). The gaps are too narrow. The DFT code gives the levels and spins. Our own scripts take their differences and slopes, and take the crystal field out of a split-off energy by Hopfield's model."}, "notes": ["The DFT code calculated the crystal again in r²SCAN with spin–orbit coupling, self-consistently and with no atom moved."], "structure": {"cell": {"a": 4.863}, "sites": [["Li", "4a", 0, 0, 0], ["Zn", "4b", 0.5, 0.5, 0.5], ["N", "4c", 0.25, 0.25, 0.25]], "relaxed_in": "r²SCAN", "starting_structure": "a measured one from the Crystallography Open Database"}, "values": {"band_gap_with_spin–orbit_coupling_in_r²SCAN_in_eV": 1.04, "split-off_energy_of_the_valence_edge_in_r²SCAN_in_eV": 0.022, "spin_splitting_at_the_valence_edge_in_r²SCAN_in_meV": 0, "linear_coefficient_of_the_valence_edge's_spin_splitting_in_r²SCAN_in_eV_Å": 0.0, "share_of_Rashba's_pattern_in_the_valence_edge's_spins_in_r²SCAN_in_%": 0, "share_of_the_valence_edge's_spins_on_one_axis_in_r²SCAN_in_%": null, "overall_share_of_the_valence_edge's_spins_on_one_axis_in_r²SCAN_in_%": null, "split-off_energy_of_the_conduction_edge_in_r²SCAN_in_eV": null, "spin_splitting_at_the_conduction_edge_in_r²SCAN_in_meV": 0, "linear_coefficient_of_the_conduction_edge's_spin_splitting_in_r²SCAN_in_eV_Å": 0, "share_of_Rashba's_pattern_in_the_conduction_edge's_spins_in_r²SCAN_in_%": 0, "share_of_the_conduction_edge's_spins_on_one_axis_in_r²SCAN_in_%": null, "overall_share_of_the_conduction_edge's_spins_on_one_axis_in_r²SCAN_in_%": null, "valley_splitting_of_the_valence_edge_in_r²SCAN_in_meV": 0}, "notes_on_the_results": {"notes": ["Band gap with the coupling: 1.04 eV, direct, at Γ, against 1.05 eV without it.", "Without the coupling, the valence edge at Γ is a threefold level. With it, the edge there is twofold, counting spins, and a fourfold level lies 22 meV lower, which is the split-off energy. The coupling has the reverse of its sign in p orbitals, so papers often give this energy a minus sign.", "Without the coupling, the conduction edge isn't a threefold level that lies clear of the other bands, so it gets no split-off energy.", "Spins at the valence edge: the band's two branches lie within 1 meV of each other. Near Γ they have no splitting that is linear in k, or one with a coefficient under 0.05 eV Å.", "Spins at the conduction edge: the band's two branches lie within 1 meV of each other. Near Γ they have no splitting that is linear in k, or one with a coefficient under 0.05 eV Å."]}, "run_times": {"this_calculation": ["r²SCAN+SOC single point with band energies (3 atoms, 7×7×7 k-mesh, with a search for the band edges over many further k-points): 4 s on 4 vCPUs (AMD EPYC)."]}}